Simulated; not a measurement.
{"formula": "Y3MgIn3Te8", "space_group": "R-3m", "property": "plasma frequency and Fermi velocity", "method": {"name": "r²SCAN+rVV10", "program": "The DFT code and BoltzTraP2 26.3.1", "known_error": "In our tests on 28 metals, its plasma frequencies missed the measured ones by 13% in the median and were mostly too high, most of all in the magnets Fe and FeSn, at 1.7 and 2.6 times the measured."}, "notes": ["BoltzTraP2 interpolated the bands from 49 irreducible k-points. The sums over the Fermi surface are at 300 K, without spin–orbit coupling. The plasma frequency is Drude's, unscreened. All electrons are taken to have one mean free path λ, which isn't calculated. Correlations that make electrons heavier are left out."], "structure": {"cell": {"a": 8.65, "c": 22.499}, "sites": [["Y", "9d", 0.5, 0, 0.5], ["Mg", "3b", 0, 0, 0.5], ["In", "9e", 0.5, 0, 0], ["Te", "6c", 0, 0, 0.2467], ["Te", "18h", 0.163, 0.837, 0.577]], "relaxed_in": "r²SCAN+rVV10", "starting_structure": "a calculated one from the Alexandria database"}, "values": {"plasma_frequency_eV": 2.15, "rms_fermi_velocity_1e5_m_per_s": 3.55, "resistivity_times_mean_free_path_1e-16_ohm_m2": 41.6, "lowest_plasma_frequency_eV": 2.01, "highest_plasma_frequency_eV": 2.41, "resistivity_times_mean_free_path_along_best_axis_1e-16_ohm_m2": 36.8, "resistivity_times_mean_free_path_along_worst_axis_1e-16_ohm_m2": 44.6}, "ground_state": {"method": "r²SCAN+rVV10", "program": "dft", "energy_above_hull_meV_per_atom": 114, "magnetic_order": "none"}, "notes_on_the_results": {"notes": ["The plasma frequency is 2.01 eV in the ab plane and 2.41 along c, with a root mean square of 2.15. On their own k-mesh, these sums have 0.45 states per eV and atom at the Fermi level.", "The resistivity times λ is 44.6 × 10⁻¹⁶ Ω m² in the ab plane and 36.8 along c, with a harmonic mean of 41.6."]}, "run_times": {"this_property": ["r²SCAN+rVV10 single point with band energies, 3 runs (15 atoms, 98 k-points): from 12 s (bands at 49 k-points) to 51 s (bands at 320 k-points) on 16 vCPUs (Intel Xeon), summing to 82 s.", "BoltzTraP2, band interpolation and Boltzmann transport, 2 runs (15 atoms, 3 bands): 3 s (28 irreducible k-points) and 3 s (49 irreducible k-points) on 4 vCPUs (Intel Xeon).", "Together these used 22 vCPU-minutes."]}}